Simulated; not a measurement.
{"material": "amorphous Nb₀.₆Ga₀.₄O₂.₁ on 4H-SiC", "family": "amorphous insulators on GaN and silicon carbide", "design": {"channel": "4H-SiC", "host": "Nb", "guest": "Ga", "share": 0.4, "nitrogen": 0}, "what": "one cell of amorphous Nb₀.₆Ga₀.₄O₂.₁", "formula": "Ga14Nb20O71", "method": "Quenched from the melt with the learned potential PET-MAD, which also gave the vibrations, and relaxed with its cell in r²SCAN (our DFT code). The gap with vibrations is from one snapshot, so its difference from the gap at rest is noisy. A gap is at Γ. It passes over one filled level for every 20 anions, and up to as many empty ones that are spread over fewer than ten atoms. The number of empty levels that are passed over is 1 in r²SCAN, 1 in HSE06, and in dielectric-dependent PBE0 1 at rest and 3 in the snapshot. So those four gaps may not all end on the same level. With 1 empty level passed over in each, and the same filled ones, the gaps would be 3.53, 4.61, 5.60 and 5.03 eV. Our DFT code is version 0.2.0, and VASP is version 6.6.1, in our patched build r10. PET-MAD gives forces in two ways, as the gradient of its energy and by a quicker direct prediction, which needn't agree with it. This cell was quenched with the gradient, and the glasses in the method's own check against measurements with the direct forces. The optical permittivity is from r²SCAN in VASP.", "check_against_measurements": {"summary": "Barriers for holes were compared with 18 photoemission values from three groups, mostly of simple oxides on GaN. A change of insulator within one group's values was 0.63 eV off, against 1.03 eV for predicting no change, but among the metal oxides alone it was hardly better than predicting no change. Barriers for electrons failed the same check (1.6 eV off, no better than no change), and oxynitrides, the interface's own dipole and the other properties are unchecked.", "properties": {"barrier for holes": {"bar": "missed, with an error in a change of 0.63 eV, where 0.5 was allowed and predicting no change gives 1.03", "least_change_taken_as_resolved": "0.65 eV"}}, "failed": {"barrier for electrons": "an error in a change of 1.63 eV, against a bar of 0.50 and 1.60 for predicting no change"}}, "known_limit": "Against 12 measured cases on GaN and SiC, ten of this method's conduction edges were within about 0.8 eV, as often high as low. MgO's was about 3 eV too low, and that of an oxide of Al and Ti 1.5 eV too high. So a change in the barrier for electrons between insulators was no better than predicting none.", "caveats": ["By our own rule, a cell is partly crystallised if its cations' strongest Bragg peak is over half a perfect crystal's. Glassy ones have 0.15 to 0.4 of it, and some lie between.", "The hybrid's gaps of these glasses can miss those of real films by about 2 eV either way. Silica's is 9.9 eV against a measured 8.9 (Afanas'ev and Stesmans, 2000), and MgO's barriers on GaN are 2.3 eV for holes and 0.1 for electrons, against a measured 1.2 and 2.8 (Supardan and colleagues, 2019)."], "quench_ps": 14.1, "partly_crystallised": false, "density_g_cm3": 4.184, "optical_permittivity_zz": 3.656, "gap_ev": {"r2scan": 3.532, "hse06": 4.612, "dielectric_dependent_pbe0": 5.603, "dielectric_dependent_pbe0_with_vibrations": 5.353}, "cations": {"Ga": {"anions_around": 4.357, "median_bond_angstrom": 1.863}, "Nb": {"anions_around": 5.15, "median_bond_angstrom": 1.915}}, "largest_force_left_ev_angstrom": 0.044, "structure_from_learned_potential": {"lattice_angstrom": [[11.828, 0.0, 0.0], [0.0, 11.828, 0.0], [0.0, 0.0, 11.828]], "sites_fractional": [["O", 0.6942, 0.5818, 0.2975], ["O", 0.303, 0.7094, 0.2278], ["O", 0.7355, 0.493, 0.828], ["O", 0.8159, 0.1753, 0.925], ["O", 0.6594, 0.2879, 0.7658], ["O", 0.6584, 0.1672, 0.5476], ["O", 0.2599, 0.2268, 0.971], ["O", 0.1249, 0.6875, 0.6147], ["Nb", 0.4468, 0.5135, 0.5874], ["O", 0.4751, 0.8346, 0.9585], ["Nb", 0.0108, 0.4216, 0.9219], ["O", 0.0358, 0.0968, 0.3296], ["O", 0.1117, 0.1895, 0.5868], ["Nb", 0.8774, 0.1118, 0.3398], ["Nb", 0.0191, 0.1145, 0.6875], ["O", 0.2887, 0.8579, 0.0522], ["Ga", 0.8394, 0.4618, 0.7156], ["O", 0.7841, 0.402, 0.5904], ["O", 0.0236, 0.6421, 0.2039], ["O", 0.4172, 0.0732, 0.0395], ["Ga", 0.1052, 0.4198, 0.3388], ["Ga", 0.4071, 0.7957, 0.1402], ["Nb", 0.6217, 0.8794, 0.9631], ["O", 0.9539, 0.57, 0.9446], ["O", 0.5721, 0.544, 0.4909], ["O", 0.8667, 0.2249, 0.4424], ["Nb", 0.6814, 0.8865, 0.6791], ["O", 0.8427, 0.7794, 0.2518], ["O", 0.4633, 0.9231, 0.2096], ["O", 0.8205, 0.8667, 0.619], ["Ga", 0.2858, 0.4342, 0.814], ["O", 0.5685, 0.2512, 0.9491], ["O", 0.0419, 0.5204, 0.4448], ["O", 0.1936, 0.4843, 0.2313], ["Nb", 0.5792, 0.4009, 0.8481], ["O", 0.9922, 0.3576, 0.2533], ["Ga", 0.9958, 0.7716, 0.2853], ["O", 0.0872, 0.8728, 0.2109], ["O", 0.9598, 0.819, 0.0124], ["Ga", 0.7654, 0.5242, 0.9789], ["O", 0.4669, 0.1123, 0.3589], ["O", 0.0301, 0.2875, 0.0217], ["O", 0.2611, 0.0575, 0.2505], ["Nb", 0.1102, 0.8639, 0.0226], ["Nb", 0.9866, 0.6298, 0.5352], ["Ga", 0.1129, 0.0246, 0.2235], ["Ga", 0.9366, 0.9024, 0.5205], ["O", 0.3792, 0.6551, 0.5416], ["O", 0.1918, 0.3326, 0.4335], ["O", 0.1031, 0.0385, 0.0663], ["Nb", 0.2526, 0.2706, 0.5635], ["O", 0.9313, 0.5803, 0.6699], ["Nb", 0.4071, 0.0684, 0.214], ["Nb", 0.2753, 0.7075, 0.6549], ["O", 0.6819, 0.8184, 0.825], ["O", 0.8751, 0.1702, 0.6759], ["O", 0.3899, 0.3787, 0.5404], ["O", 0.3739, 0.9904, 0.796], ["O", 0.3167, 0.5464, 0.7061], ["O", 0.6905, 0.8486, 0.0982], ["O", 0.3426, 0.1312, 0.5797], ["O", 0.5338, 0.6956, 0.1393], ["Nb", 0.3872, 0.9888, 0.6425], ["Ga", 0.325, 0.8755, 0.8983], ["O", 0.027, 0.9711, 0.6232], ["O", 0.1375, 0.6957, 0.0314], ["O", 0.6004, 0.4989, 0.9822], ["O", 0.5309, 0.4845, 0.7211], ["O", 0.8801, 0.1535, 0.1763], ["O", 0.2373, 0.3334, 0.703], ["Ga", 0.4926, 0.5508, 0.0936], ["Nb", 0.2228, 0.6098, 0.1417], ["O", 0.607, 0.3353, 0.3847], ["O", 0.3143, 0.7556, 0.7959], ["O", 0.7, 0.033, 0.7467], ["O", 0.7586, 0.3596, 0.2071], ["O", 0.6393, 0.7786, 0.3545], ["O", 0.2995, 0.8679, 0.5971], ["Nb", 0.6726, 0.6677, 0.4632], ["O", 0.8271, 0.6495, 0.4831], ["O", 0.3438, 0.5657, 0.049], ["Nb", 0.411, 0.2273, 0.0137], ["O", 0.0761, 0.1282, 0.8311], ["Nb", 0.7047, 0.7256, 0.2106], ["O", 0.4169, 0.2395, 0.1669], ["O", 0.8546, 0.3996, 0.0131], ["O", 0.9555, 0.378, 0.7866], ["O", 0.6245, 0.0324, 0.9576], ["O", 0.5087, 0.4461, 0.1976], ["Nb", 0.8908, 0.3077, 0.1473], ["Ga", 0.9516, 0.6708, 0.0651], ["Nb", 0.6892, 0.1529, 0.8596], ["Ga", 0.7868, 0.2533, 0.5772], ["O", 0.5364, 0.9499, 0.6153], ["Ga", 0.6385, 0.4359, 0.271], ["O", 0.1634, 0.4556, 0.9031], ["O", 0.1614, 0.9031, 0.8838], ["O", 0.7884, 0.6372, 0.0814], ["O", 0.858, 0.9736, 0.4117], ["O", 0.7057, 0.1168, 0.3075], ["Ga", 0.1176, 0.1645, 0.9754], ["O", 0.6318, 0.7474, 0.5939], ["Nb", 0.6047, 0.1833, 0.4022], ["O", 0.4142, 0.3772, 0.8841], ["O", 0.0039, 0.7805, 0.4449]]}, "structure_after_r2scan": {"lattice_angstrom": [[11.415, 0.331, 0.053], [0.331, 12.056, -0.174], [0.053, -0.174, 11.462]], "sites_fractional": [["O", 0.6994, 0.5814, 0.29], ["O", 0.2779, 0.7082, 0.2224], ["O", 0.746, 0.4677, 0.8277], ["O", 0.8301, 0.2022, 0.981], ["O", 0.6591, 0.2687, 0.7714], ["O", 0.6285, 0.1725, 0.5532], ["O", 0.2668, 0.2109, 0.9324], ["O", 0.1233, 0.7017, 0.6233], ["Nb", 0.4462, 0.5034, 0.5844], ["O", 0.4928, 0.8924, 0.9351], ["Nb", 0.0163, 0.4148, 0.9264], ["O", 0.0249, 0.0257, 0.3672], ["O", 0.1068, 0.2035, 0.5894], ["Nb", 0.873, 0.0894, 0.381], ["Nb", 0.9979, 0.1235, 0.6736], ["O", 0.2881, 0.8545, 0.0364], ["Ga", 0.855, 0.4472, 0.7063], ["O", 0.788, 0.3767, 0.5901], ["O", 0.0245, 0.6491, 0.1816], ["O", 0.428, 0.0879, 0.0524], ["Ga", 0.1172, 0.4171, 0.3227], ["Ga", 0.3842, 0.8023, 0.1553], ["Nb", 0.6442, 0.9118, 0.9545], ["O", 0.9423, 0.5658, 0.9229], ["O", 0.5803, 0.5404, 0.4962], ["O", 0.8831, 0.1715, 0.5201], ["Nb", 0.695, 0.8577, 0.6939], ["O", 0.839, 0.7862, 0.2541], ["O", 0.4079, 0.9345, 0.2327], ["O", 0.8456, 0.8397, 0.6389], ["Ga", 0.2866, 0.4479, 0.8155], ["O", 0.5791, 0.2582, 0.9613], ["O", 0.0665, 0.5299, 0.4321], ["O", 0.1919, 0.4811, 0.2047], ["Nb", 0.5848, 0.3954, 0.8565], ["O", 0.9916, 0.3518, 0.2564], ["Ga", 0.0011, 0.7778, 0.2717], ["O", 0.0754, 0.8803, 0.1856], ["O", 0.946, 0.8252, 0.9831], ["Ga", 0.7757, 0.5281, 0.9755], ["O", 0.454, 0.1433, 0.3407], ["O", 0.0434, 0.2804, 0.0215], ["O", 0.2153, 0.0997, 0.2295], ["Nb", 0.102, 0.8657, 0.9974], ["Nb", 0.9988, 0.6306, 0.5332], ["Ga", 0.072, 0.0357, 0.2094], ["Ga", 0.9396, 0.8922, 0.5204], ["O", 0.3738, 0.6449, 0.5274], ["O", 0.199, 0.3254, 0.421], ["O", 0.0923, 0.0331, 0.0411], ["Nb", 0.2506, 0.2695, 0.5613], ["O", 0.945, 0.5578, 0.6586], ["Nb", 0.3732, 0.0836, 0.2105], ["Nb", 0.284, 0.721, 0.6443], ["O", 0.6947, 0.7903, 0.8371], ["O", 0.8382, 0.1515, 0.7374], ["O", 0.3963, 0.3732, 0.5297], ["O", 0.3571, 0.0034, 0.7841], ["O", 0.3194, 0.5528, 0.7062], ["O", 0.6774, 0.8587, 0.1032], ["O", 0.3492, 0.1319, 0.5681], ["O", 0.5213, 0.7093, 0.1407], ["Nb", 0.3947, 0.9909, 0.6322], ["Ga", 0.3345, 0.8809, 0.884], ["O", 0.0226, 0.982, 0.6154], ["O", 0.1302, 0.6981, 0.0026], ["O", 0.608, 0.5039, 0.9862], ["O", 0.5335, 0.4627, 0.7197], ["O", 0.9285, 0.1359, 0.2082], ["O", 0.2426, 0.344, 0.7032], ["Ga", 0.4913, 0.5638, 0.0945], ["Nb", 0.212, 0.6093, 0.1216], ["O", 0.6108, 0.3477, 0.3862], ["O", 0.356, 0.7597, 0.7809], ["O", 0.7018, 0.9966, 0.8067], ["O", 0.7545, 0.3367, 0.2006], ["O", 0.6269, 0.7738, 0.3587], ["O", 0.3091, 0.8701, 0.5822], ["Nb", 0.6751, 0.6587, 0.4559], ["O", 0.8359, 0.6478, 0.4773], ["O", 0.3469, 0.5782, 0.0289], ["Nb", 0.4043, 0.2411, 0.0089], ["O", 0.0687, 0.1207, 0.8134], ["Nb", 0.7009, 0.7366, 0.2037], ["O", 0.3649, 0.2691, 0.1561], ["O", 0.8765, 0.4158, 0.0379], ["O", 0.9744, 0.3605, 0.7844], ["O", 0.6612, 0.0607, 0.0074], ["O", 0.5034, 0.4601, 0.2005], ["Nb", 0.8985, 0.287, 0.1472], ["Ga", 0.9527, 0.6801, 0.0361], ["Nb", 0.72, 0.1527, 0.8888], ["Ga", 0.7515, 0.2395, 0.626], ["O", 0.5531, 0.9466, 0.6306], ["Ga", 0.643, 0.4398, 0.2654], ["O", 0.1684, 0.4641, 0.9249], ["O", 0.1641, 0.8927, 0.8555], ["O", 0.7858, 0.6506, 0.0728], ["O", 0.8189, 0.96, 0.438], ["O", 0.7168, 0.1356, 0.3178], ["Ga", 0.1242, 0.1542, 0.9572], ["O", 0.6389, 0.7374, 0.6016], ["Nb", 0.5921, 0.2024, 0.4014], ["O", 0.4143, 0.3823, 0.8941], ["O", 0.0136, 0.7773, 0.4343]]}, "run_times": ["r²SCAN and HSE06 on the channel's crystal in our DFT code (8 atoms): 8 s on 16 vCPUs (Intel Xeon).", "melt and quench of the insulator on the channel with PET-MAD, 10 runs (279 atoms): 1,047 to 1,952 s each on 16 vCPUs (AMD EPYC, Intel Xeon).", "r²SCAN relaxation of the stack in our DFT code, 10 runs (375 atoms): 314 to 676 s each on 16 vCPUs (AMD EPYC, Intel Xeon).", "melt, quench and vibrations of the glass with PET-MAD, on its energy's gradient, 6 runs (105 atoms): 4,469 to 4,673 s each on 4 vCPUs (AMD EPYC).", "r²SCAN relaxation of the glass in our DFT code, 6 runs (105 atoms): 215 to 666 s each on 16 vCPUs (AMD EPYC, Intel Xeon).", "levels of the glass in our DFT code, once with HSE06 and twice with dielectric-dependent PBE0, 6 runs (105 atoms): 291 to 529 s each on 16 vCPUs (AMD EPYC, Intel Xeon)."]}